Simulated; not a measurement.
{"formula": "HfS2", "space_group": "P-3m1", "property": "point defect", "of": {"defect": "P on S's site"}, "method": {"name": "DD-RSH-CAM supercell at one k-point, with the atoms relaxed from where r²SCAN+rVV10 left them after a search in PBEsol, and corrected for its size, with r²SCAN+rVV10's changes of energy in a larger supercell of 108 atoms", "program": "VASP 6.6.1, with our DFT code for the band gap and the permittivities, and pydefect 0.10.1 for the correction", "known_error": "Four deep acceptors' levels were 0.4 to 1.2 eV deeper than measured; those tests had no larger supercell and no relaxation in the hybrid."}, "notes": ["Charges from +3 to −1 were calculated, in a supercell of 54 atoms whose images lie 10.9 Å apart. There, at one mean-value k-point, away from Γ, VASP relaxed 22 defect structures with PBEsol, and then, with r²SCAN+rVV10, the best at each charge that the defect held. A relaxation stops, often at its first step in the second functional, once it is predicted to gain under 4 meV more in the first or 8 meV in the second, and that gain is counted. One that runs out of steps may have up to 50 meV left. The size correction (after Kumagai and Oba) uses a static permittivity of 5 to 36 by axis.", "Only the nearest neighbours are listed, so longer bonds may be left out.", "The remaining notes are on the crystal's structure and ground state.", "The gap in r²SCAN+rVV10 is typically 20 to 30% too narrow, by our tests."], "caution": "Some of these results are doubtful; see the notes after them.", "values": {"host_band_gap_eV": 2.11, "stable_charges": null, "transition_levels": [{"charges": "+3/0", "above_valence_band_eV": null, "below_conduction_band_eV": null}, {"charges": "0/-1", "above_valence_band_eV": 0.73, "below_conduction_band_eV": 1.38}], "capture_of_a_carrier": {"charge_before": 0, "captures": "electron", "zero_phonon_line_eV": 1.38, "relaxation_energy_eV": 0.5, "mean_phonon_energy_meV": 27, "huang_rhys_factor": 18.8, "classical_barrier_to_nonradiative_capture_eV": 0.39, "emission_peak_if_radiative_eV": 0.88, "emission_width_at_300_K_eV": 0.39}}, "structure": {"cell": {"a": 3.63, "c": 5.88}, "sites": [["Hf", "1a", 0, 0, 0], ["S", "2d", "1/3", "2/3", 0.2445]], "relaxed_in": "r²SCAN+rVV10", "starting_structure": "a calculated one from the Materials Project"}, "ground_state": {"method": "r²SCAN+rVV10", "program": "our DFT code", "energy_above_hull_meV_per_atom": 0, "magnetic_order": "none"}, "notes_on_the_results": {"notes": ["VASP then relaxed the perfect cell and six of the defect's structures in DD-RSH-CAM, on the same lattice but without dispersion forces. The perfect cell's atoms moved by up to 0.01 Å, which gained 0.04 eV, and the defect's structures were given the same moves beforehand. The valence-band top is the perfect cell's highest level, moved by r²SCAN's step from its k-point to the true top. The gap of 2.11 eV is DD-RSH-CAM's by our DFT code on r²SCAN's structure, plus the 0.03 eV by which relaxing widened it at the cell's k-point. These values leave out spin–orbit coupling, which hardly changes the ground state's gap. DD-RSH-CAM's share of exact exchange falls from 100% at short range to 13% at long range, which is the inverse of the crystal's electronic permittivity, and is half way between at 0.4 Å. Where a band edge is made of d levels whose shell isn't full, DD-RSH-CAM's gap can be far too wide: by 1 to 3 eV in the monoxides from MnO to NiO (Liu et al., 2020, J. Phys.: Condens. Matter 32, 015502). In our tests it is 0.7 eV too wide in TiO₂, whose shell is empty, and in LiCoO₂, whose cobalt has no moment, it is 6.5 eV where HSE06 gives 4.2.", "The study in r²SCAN has these doubts. The closed shell at a charge of +1 came out unstable beside a stable open one, from whose structure it wasn't started. So a lower form or spin of it may have been missed, and its energy and levels aren't settled. The hybrid started only from its structures, so a level beside a charge of +1 isn't settled here either.", "With r²SCAN+rVV10, VASP also relaxed the states that are stable or nearly so in a larger supercell, of 108 atoms whose images lie 13.9 Å apart, and corrected them likewise. That changed their energies by +0.51 eV at +3, +0.37 eV at +2, +0.18 eV at +1, −0.05 eV at 0 and −0.09 eV at −1. DD-RSH-CAM wasn't run in that cell, and its energies at those charges are given the same changes. A still larger cell might move a level by up to as much again, either way.", "As the Fermi level rises through the gap, the defect's charge seems to go from +3 to 0, then −1. (+3/0) isn't settled, and came out 0.61 eV above the valence-band top and 1.50 eV below the conduction-band bottom. It takes more than one electron at once, but there the charge +2 lies 0.10 eV higher and +1 lies 0.08 eV higher, so near that a negative U isn't shown. (0/−1) lies 0.73 eV above the valence-band top and 1.38 eV below the conduction-band bottom.", "Counting from the valence-band top, the study from r²SCAN+rVV10's energies, in HSE06's gap of 1.9 eV, has (+3/0) at 0.33 eV; (0/−1) at 0.59 eV. That puts (+3/0) 1.53 eV and (0/−1) 1.27 eV below HSE06's conduction-band bottom. Not all of that study's levels are settled.", "At a charge of −1, it has 3 Hf at 2.50 Å, where S had 3 Hf at 2.53 Å. At a charge of 0, with one unpaired electron and 49% of the atoms' spin on one P, it has 3 Hf at 2.58 Å, where S had 3 Hf at 2.53 Å. At a charge of +3, it has 2 S at 2.14 Å and 1 Hf at 2.70 Å, where S had 3 Hf at 2.53 Å, and lies 1.7 Å off the site.", "At a charge of +1 it can rearrange, but the best such structure that was found misses being stable by 0.08 eV where it comes nearest: it has 1 S at 2.20 Å and 2 Hf at 2.66 Å, where S had 3 Hf at 2.53 Å, and lies 0.6 Å off the site, and one S atom has moved 1.0 Å towards the defect's site.", "The defect's own relaxation in DD-RSH-CAM gained 0.04 eV at +3, 0.04 eV at +2, 0.03 eV at +1, 0.01 eV at 0 and 0.00 eV at −1.", "At a charge of 0 the defect can capture an electron from the conduction-band bottom, which frees 1.38 eV. The atoms then move, by 3.0 amu^½ Å in mass-weighted distance, and give 0.50 eV to phonons, so the emission peaks at 0.88 eV. Of that relaxation, 0.19 eV is the correction for the cell's size, mostly for the ions' polarisation beyond it. The motion and its forces are only those within the cell. By the forces that set off that motion, the phonons' mean energy is 27 meV, and so the Huang–Rhys factor is 19. That makes the band 0.27 eV wide at half its height in the cold, and 0.39 eV at 300 K. The two states' parabolas cross 0.39 eV up, which is the classical barrier to capture without light. Any error in DD-RSH-CAM's gap passes into these energies. Stiff modes rule the phonons' mean energy, so the Huang–Rhys factor is a lower bound. This hybrid's light wasn't checked against measurement.", "The remaining notes are on the crystal's structure and ground state.", "Only estimates put some other structures of this formula higher, so one may still be lower. They rest on stored DFT results in our DFT code's r²SCAN, shifted by a fit to the scale of our DFT code's r²SCAN+rVV10. Only the shift depends on structures that a learned potential relaxed."]}, "run_times": {"this_property": ["Our DFT code, r²SCAN DFPT permittivity and Born charges with their ground state (3 atoms, 288 k-points, 288-point k-mesh for the density and further k-points of its own for the field's response): 14 s on 4 vCPUs (AMD EPYC).", "Our DFT code, RPA@r²SCAN dielectric matrix at one q-point with its ground state (3 atoms, 9 k-points, 602 empty bands, 150 eV screening cutoff): 4 s on 4 vCPUs (AMD EPYC).", "Our DFT code, DD-RSH-CAM single point (3 atoms, 288 k-points): 17 s on 16 vCPUs (AMD EPYC).", "Our DFT code, DD-RSH-CAM's screened stand-in single point with band energies (3 atoms, 288 k-points, bands at 5 k-points): 41 s on 16 vCPUs (AMD EPYC).", "Our DFT code, r²SCAN single point, 2 runs (3 atoms): 3 s (196 k-points) and 5 s (700 k-points) on 4 vCPUs (AMD EPYC).", "Our DFT code, r²SCAN single point with band energies, 3 runs (3 atoms): from 4 s (320 k-points, bands at 4 k-points) to 6 s (196 k-points, bands at 119 k-points) on 4 vCPUs (AMD EPYC), summing to 15 s.", "Our DFT code, HSE06 single point with band energies (3 atoms, 288 k-points, bands at 4 k-points): 27 s on 16 vCPUs (AMD EPYC).", "Our DFT code, r²SCAN DFPT Γ-point phonons, permittivity and Born charges with their ground state (3 atoms, 288 k-points, 288-point k-mesh for the density and further k-points of its own for the field's response): 22 s on 4 vCPUs (AMD EPYC).", "pydefect, finite-size charge corrections, 40 runs: 2 to 5 s each on 4 vCPUs, summing to 2.0 min.", "Its runs, timed or not, include those on the perfect crystal, and the semilocal search for the defect's structures."]}}